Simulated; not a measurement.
{"formula": "V2Rh3Pt3", "space_group": "P-6m2", "property": "magnetic ordering temperature, exchange couplings and magnons", "method": {"name": "r²SCAN linear response, with a classical Monte Carlo", "program": "The DFT code and UppASD 6.0.2"}, "notes": ["The spins are turned slightly, with all the electrons free to relax, and the energy is mapped on E = −Σ J e·e over pairs of unit vectors, so a positive J favours parallel spins.", "The response is on a k-mesh of 972 points, with 92 empty bands and a smearing of 0.1 eV.", "The model leaves out anisotropy, which can hold a collinear order against a small gain.", "The Curie–Weiss temperature is much rougher than an ordering temperature, and can have the wrong sign where couplings compete.", "A coupling's neighbours are the number of such pairs that an atom of its first site has, on average.", "An element's sites are numbered as they come in the structure.", "The values leave out spin–orbit coupling.", "The remaining notes are on the crystal's structure and ground state.", "r²SCAN can give a metal moments that are too large, or that the real one lacks, and can choose the wrong order."], "caution": "Some of these results are doubtful; see the notes after them.", "structure": {"cell": {"a": 5.464, "c": 4.342}, "sites": [["V", "1a", 0, 0, 0], ["V", "1d", "1/3", "2/3", 0.5], ["Rh", "3j", 0.4975, 0.5025, 0], ["Pt", "3k", 0.8342, 0.1658, 0.5]], "relaxed_in": "r²SCAN", "starting_structure": "a calculated one from the Open Quantum Materials Database"}, "values": {"curie_temperature_K": null, "mean_field_temperature_K": null, "curie_weiss_temperature_K": 112, "model_keeps_the_order": false, "magnon_bandwidth_meV": null, "mean_spins_within_spheres_μB": {"V1": 0.66}, "chief_couplings": [{"pair": "V1–V1", "distance_Å": 4.34, "neighbours": 2, "J_meV": -4.36}, {"pair": "V1–V1", "distance_Å": 5.46, "neighbours": 6, "J_meV": 4.77}, {"pair": "V1–V1", "distance_Å": 6.98, "neighbours": 12, "J_meV": 0.55}, {"pair": "V1–V1", "distance_Å": 10.26, "neighbours": 12, "J_meV": 0.18}, {"pair": "V1–V1", "distance_Å": 10.93, "neighbours": 6, "J_meV": 0.52}]}, "ground_state": {"method": "r²SCAN", "program": "dft", "energy_above_hull_meV_per_atom": 18, "magnetic_order": "ferrimagnetic", "kind_of_order_is_decided_in_this_method": false}, "notes_on_the_results": {"notes": ["In this calculation it is a metal. The moments on V2 (0.32 μB) and Rh (0.23 μB) count as induced, and not as spins.", "All of one atom's couplings add up to: V1 +29.0 meV. The model fades them out between 7 and 14 Å, and each sum is of the faded ones, though the chief couplings are given whole.", "Cooled in UppASD, the model ends in another collinear order, 1.8 meV per spin below this order. That gain is 11.2% of the cooled state's energy. In that state the V1–V1 pairs at 4.34 Å that are parallel in this order have a mean cosine of −1.00, and the V1–V1 pairs at 6.98 Å that are parallel in this order have a mean cosine of −1.00.", "In a classical Monte Carlo (UppASD) the cooled state orders at 89 K, against 126 K in mean field. Since that state isn't the collinear order that was calculated, neither of its temperatures is given as a value. Couplings from small turns may not hold so far from the calculated order, so they suggest only that turning some spins would lower it. Moments this small change their size as they turn, which the model leaves out, so the temperatures may be wrong by a factor of two or more.", "The remaining notes are on the crystal's structure and ground state.", "Another structure of this formula, one from OQMD in space group Pm, lies 17 meV per atom below the crystal.", "The magnetic order is undecided, since the lowest states are too close to rank with confidence."]}, "run_times": {"this_property": ["r²SCAN single point (8 atoms, 150 k-points, spin-polarised, light settings): 11 s on 4 vCPUs (Intel Xeon).", "r²SCAN single point with exchange couplings (8 atoms, 972 k-points, spin-polarised): 12 min on 16 vCPUs (Intel Xeon).", "UppASD, classical Heisenberg Monte Carlo temperature scan with the model's ground state (1 spin and 48 couplings per cell, supercells of some thousands of spins): 28 s on 16 vCPUs (AMD EPYC).", "Together these used 3.3 vCPU-hours."]}}